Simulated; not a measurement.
{"formula": "Ba2YGaTe5", "space_group": "Cmc2_1", "property": "point defect", "of": {"defect": "Te vacancy", "site": ["Te", "4a", 0, 0.4984, 0.9207]}, "method": {"name": "r²SCAN+rVV10 supercell at one k-point, searched from several starting structures in PBEsol, corrected for its size, and set against HSE06's band edges", "program": "VASP 6.6.1, with our DFT code for the band edges and the permittivity, and pydefect 0.10.1 for the correction", "known_error": "Seven anion vacancies' levels were 0.6 eV from measured ones on average; formation energies were 0.5 eV off for Schottky and Frenkel pairs, nearly all in halides, and a like calculation of neutral oxygen vacancies was 0.8 eV off."}, "notes": ["Only the nearest neighbours are listed, so longer bonds may be left out.", "The remaining notes are on the crystal's structure and ground state.", "Without spin–orbit coupling, a narrow gap in r²SCAN+rVV10 of a compound of Sb, Te, Hg or Tl can be too wide as well as too narrow.", "With spin–orbit coupling a gap in r²SCAN+rVV10 is usually too narrow, so it needn't be nearer the real one than the gap without."], "caution": "Some of these results are doubtful; see the notes after them.", "values": {"host_band_gap_eV": 1.08, "stable_charges": [2, 0], "further_charges_may_be_stable": true, "transition_levels": [{"charges": "+2/0", "above_valence_band_eV": 0.36, "below_conduction_band_eV": 0.72}], "formation_energy_with_fermi_level_at_valence_band_top_eV": {"+2": 0.46, "+1": 0.95, "0": 1.17}, "formation_energy_with_fermi_level_in_mid_gap_eV": 1.17, "growth_for_these_energies": {"favours_the_defect": "most", "chemical_potentials_from_elements_at_0_K_eV": {"Te": -0.64}, "in_equilibrium_with": ["solid BaTe from the Materials Project", "solid BaY₂Te₄ from the Materials Project", "solid GaTe from the Materials Project"]}, "opposite_growth": {"chemical_potentials_from_elements_at_0_K_eV": {"Te": -0.07}, "in_equilibrium_with": ["solid BaGa₂Te₄ (structure by analogy)", "solid BaY₂Te₄ from the Materials Project", "solid BaTe₂ from the Materials Project"], "adds_to_formation_energy_eV": 0.57}, "capture_of_a_carrier": {"charge_before": 2, "captures": "electron", "zero_phonon_line_eV": 0.59, "relaxation_energy_eV": 0.4, "mean_phonon_energy_meV": 10, "huang_rhys_factor": 39.6, "classical_barrier_to_nonradiative_capture_eV": 0.02, "emission_peak_if_radiative_eV": null, "emission_width_at_300_K_eV": null}}, "structure": {"cell": {"a": 4.467, "b": 20.16, "c": 14.149}, "sites": [["Ba", "4a", 0, 0.1215, 0], ["Ba", "4a", 0, 0.1268, 0.3612], ["Y", "4a", 0, 0.204, 0.6625], ["Ga", "4a", 0, 0.4405, 0.2609], ["Te", "4a", 0, 0.0439, 0.653], ["Te", "4a", 0, 0.2969, 0.0175], ["Te", "4a", 0, 0.3126, 0.3168], ["Te", "4a", 0, 0.3518, 0.6795], ["Te", "4a", 0, 0.4984, 0.9207]], "relaxed_in": "r²SCAN+rVV10", "starting_structure": "a measured one from the Crystallography Open Database"}, "ground_state": {"method": "r²SCAN+rVV10", "program": "our DFT code", "energy_above_hull_meV_per_atom": 0, "magnetic_order": "none"}, "notes_on_the_results": {"notes": ["Charges from +2 to 0 were calculated, in a supercell of 54 atoms whose images lie 12.1 Å apart. There, at one mean-value k-point, away from Γ, VASP relaxed eight defect structures with PBEsol, and then, with r²SCAN+rVV10, the best at each charge that the defect held. A relaxation stops, often at its first step in the second functional, once it is predicted to gain under 4 meV more in the first or 8 meV in the second, and that gain is counted. One that runs out of steps may have up to 50 meV left. The size correction (after Kumagai and Oba) uses a static permittivity of 13.4 to 14.4 by axis. Of three sites it is on the one that is lowest at a charge of +2, by 0.18 and 0.47 eV in PBEsol. Its other charges were started only there, and on another site its levels may differ. Of the five sites that Te has, only three were calculated.", "Aligned by the mean electrostatic potential, HSE06's valence-band top lies 0.23 eV below r²SCAN+rVV10's, and its conduction-band bottom 0.17 eV above r²SCAN+rVV10's, whose gap is 0.68 eV with the supercell's settings. These values leave out spin–orbit coupling, which narrows the ground state's gap by 0.23 eV. Unless it is said below, a deep level stays put while those edges move, so its depth changes by that edge's shift.", "The level (+2/0) takes more than one electron at once (negative U), and there the charge +1 lies 0.14 eV higher.", "At a charge of +2, one Ga atom nearby moves 1.3 Å away from the site, and then has 4 Te at 2.61 to 2.89 Å. At a charge of 0, its nearest Ga (at first 2.58 Å away) moves about 0.65 Å inwards.", "At a charge of +2 the defect can capture an electron from the conduction-band bottom, which frees 0.59 eV. The atoms then move, by 13.9 amu^½ Å in mass-weighted distance, and give 0.40 eV to phonons, so the emission peaks at 0.18 eV. Of that relaxation, 0.07 eV is the correction for the cell's size, mostly for the ions' polarisation beyond it. The motion and its forces are only those within the cell. By the forces that set off that motion, the phonons' mean energy is 10 meV, and so the Huang–Rhys factor is 40. That makes the band 0.15 eV wide at half its height in the cold, and 0.34 eV at 300 K. The two states' parabolas cross 0.02 eV up, which is the classical barrier to capture without light. Any error in HSE06's gap passes into these energies. This capture is at the level (+2/+1), 0.49 eV above the valence-band top and 0.59 eV below the conduction-band bottom. That isn't among the levels above, since the state at a charge of +1 misses being stable by 0.14 eV where it comes nearest. In that state, with one unpaired electron and 65% of the atoms' spin on one Ga and two Te, its nearest Ga (at first 2.58 Å away) moves about 0.1 Å inwards. Stiff modes rule the phonons' mean energy, so the Huang–Rhys factor is a lower bound. By these energies so much of what the capture frees goes to phonons that it would hardly give light, so its peak and width are only for information. In our tests in GaN, this method's emission peaks were 0.15 to 0.9 eV too low.", "No run was made at a negative charge, since the search stops where PBEsol shows no level of the defect's own for more electrons, so such a state isn't ruled out."]}, "run_times": {"this_property": ["Our DFT code, r²SCAN single point (18 atoms, 20 k-points): 29 s on 4 vCPUs (AMD EPYC).", "Our DFT code, r²SCAN single point (18 atoms, 81 k-points): 22 s on 16 vCPUs (AMD EPYC).", "Our DFT code, r²SCAN single point with band energies, 2 runs (18 atoms, 40 k-points): 23 s (bands at 16 k-points) and 54 s (bands at 66 k-points) on 16 vCPUs (AMD EPYC).", "Our DFT code, r²SCAN single point with band energies (18 atoms, 40 k-points, bands at 4 k-points): 37 s on 4 vCPUs (AMD EPYC 9R45).", "Our DFT code, HSE06 single point with band energies (18 atoms, 24 k-points, bands at 1 k-point): 4.0 min on 32 vCPUs (AMD EPYC).", "Our DFT code, r²SCAN DFPT Γ-point phonons, permittivity and Born charges with their ground state (18 atoms, 81 k-points, further k-points of its own for the field's response): 16 s on one H100 GPU.", "pydefect, finite-size charge corrections, 10 runs: 2 to 3 s each on 4 vCPUs, summing to 23 s.", "Its runs, timed or not, include those on the perfect crystal, and any on an element, but not those behind its hull of competing phases."]}}